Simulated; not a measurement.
{"formula": "Sc2ZrF11", "space_group": "Ibam", "property": "band gap", "method": {"name": "HSE06, without phonons or spin–orbit coupling", "program": "dft", "known_error": "We have no test on such magnets, and in our tests on 44 magnetic insulators of 3d metals HSE06 missed the measured gap by 0.7 eV on average."}, "notes": ["The least direct gap is taken within one spin.", "Coordinates of k are in the reciprocal axes of the conventional cell.", "The remaining notes are on the crystal's structure and ground state.", "r²SCAN can choose the wrong magnetic order, or give one to a crystal that really has none."], "caution": "The crystal's structure or ground state is in some doubt; see the notes after the results.", "values": {"band_gap_eV": 2.77, "gap_type": "indirect, but nearly direct", "valence_top_at": "zone-boundary point k = (0, 0, 1)", "conduction_bottom_at": "Γ", "least_direct_gap_eV": 2.78, "least_direct_gap_at": "zone-boundary point k = (0, 0, 1)", "sizes_of_the_largest_moments_within_atomic_spheres_μB": {"F": 0.62}}, "structure": {"cell": {"a": 7.663, "b": 9.614, "c": 10.229}, "sites": [["Sc", "8j", 0.1611, 0.3062, 0], ["Zr", "4a", 0, 0, 0.25], ["F", "4d", 0.5, 0, 0], ["F", "8j", 0.1096, 0.6938, 0], ["F", "16k", 0.101, 0.1694, 0.1437], ["F", "16k", 0.2098, 0.0763, 0.3657]], "relaxed_in": "r²SCAN", "starting_structure": "a calculated one from the Alexandria database"}, "ground_state": {"method": "r²SCAN", "program": "dft", "energy_above_hull_meV_per_atom": 70, "band_gap_eV": 1.18, "magnetic_order": "ferromagnetic", "kind_of_order_is_decided_in_this_method": false}, "notes_on_the_results": {"notes": ["Both edges belong to the minority spin.", "The remaining notes are on the crystal's structure and ground state.", "The magnetic order is undecided, since the lowest states are too close to rank with confidence."]}, "run_times": {"this_property": ["HSE06 single point with band energies (28 atoms, 3×3×3 k-mesh, bands at 7 k-points, spin-polarised): 74 s on 16 vCPUs (AMD EPYC)."]}}